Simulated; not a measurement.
{"formula": "Hg2CdS3", "space_group": "Cmc2_1", "property": "electric field gradients and quadrupole couplings", "method": {"name": "r²SCAN+rVV10", "program": "dft", "known_error": "These runs use's own PAW data, which differ from the ground state's."}, "notes": ["The gradients are for atoms at rest. Vzz is the tensor's principal value of largest size. A coupling is the size of eQVzz/h, for the isotope's tabulated quadrupole moment Q (Stone, IAEA, INDC(NDS)-0833, 2021). A site's number counts its element's sites in the structure's order.", "Spin–orbit coupling is left out, which can move the gradients at and beside Hg. In our tests it moved some heavy elements' by next to nothing, and Bi's in Bi₂Se₃ by over half.", "We haven't compared a gradient at Hg with measurement, so the known error doesn't cover it."], "caution": "Some of these results are doubtful; see the notes after them.", "structure": {"cell": {"a": 12.475, "b": 7.204, "c": 6.789}, "sites": [["Hg", "8b", 0.1667, 0.1674, 0], ["Cd", "4a", 0, 0.3338, 0.4987], ["S", "4a", 0, 0.3359, 0.1254], ["S", "8b", 0.1655, 0.1673, 0.6227]], "relaxed_in": "r²SCAN+rVV10", "starting_structure": "a calculated one from the Alexandria database"}, "values": {"sites": {"Hg": {"Vzz_1e21_V_per_m2": 1.14, "asymmetry": 0.48, "Vzz_axis": "towards a neighbouring S", "isotope": "201Hg", "quadrupole_coupling_size_MHz": 10.7, "highest_NQR_line_MHz": 5.53}, "Cd": {"Vzz_1e21_V_per_m2": -0.092, "asymmetry": 0.75}, "S1": {"Vzz_1e21_V_per_m2": -2.52, "asymmetry": 0.96, "isotope": "33S", "quadrupole_coupling_size_MHz": 4.23, "highest_NQR_line_MHz": 2.42}, "S2": {"Vzz_1e21_V_per_m2": -2.63, "asymmetry": 0.01, "isotope": "33S", "quadrupole_coupling_size_MHz": 4.41, "highest_NQR_line_MHz": 2.21}}}, "ground_state": {"method": "r²SCAN+rVV10", "program": "dft", "energy_above_hull_meV_per_atom": 32, "magnetic_order": "none"}, "notes_on_the_results": {"notes": ["Where the asymmetry is near 1, Vzz's sign and axis say little.", "The remaining notes are on the crystal's structure and ground state.", "In r²SCAN+rVV10, a gap as narrow as this crystal's is often half the real one, or less."]}, "run_times": {"this_property": ["r²SCAN+rVV10 single point with electric field gradients (12 atoms, 120 k-points): 31 s on 4 vCPUs (Intel Xeon)."]}}